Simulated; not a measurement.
{"formula": "MgCoF5", "space_group": "Immm", "property": "magnetic ground state among collinear orders", "method": {"name": "r²SCAN+U (U = 2.3 eV on Co)", "program": "our DFT code", "known_error": "On oxides and halides with a U in our tests, it told rightly whether a magnet has a net moment or is an antiferromagnet in 158 of 184, missed measured ordered moments by 0.3 μB on average, and gave an order to 10 of 11 that really have none. Its competing phases and elements may have used any of our builds. Put on one zero, their energies agreed within 0.13 meV per atom in nine of ten, but about one magnetic run in fifty ended in another state."}, "notes": ["The moments are spins alone, and a site's is that within a sphere whose radius is about 0.4 of its atom's shortest bond.", "A label such as F2 counts that element's sites, in the structure's order.", "In our tests on five chlorides and bromides, the gap in r²SCAN with a U was up to 1.5 eV too narrow. We have tested no fluoride, whose gap may be several eV too narrow."], "caution": "Some of these results are doubtful; see the notes after them.", "structure": {"cell": {"a": 3.701, "b": 6.299, "c": 7.527}, "sites": [["Mg", "2a", 0, 0, 0], ["Co", "2c", 0.5, 0.5, 0], ["F", "2d", 0.5, 0, 0.5], ["F", "4h", 0, 0.3092, 0.5], ["F", "4i", 0, 0, 0.2528]], "relaxed_in": "r²SCAN+U (U = 2.3 eV on Co)", "starting_structure": "a calculated one from the Alexandria database"}, "values": {"magnetic_order": "antiferromagnetic", "kind_of_order_is_decided_in_this_method": true, "net_moment_μB_per_formula_unit": 0.0, "site_moments_μB": {"Co": [3.13, -3.13], "F2": [0.08, -0.08], "F3": [0.13, -0.13]}, "list_of_orders": [{"order": "the ground state's order (spins opposed in all of the Co–Co pairs at 3.71 Å, half at 5.25 Å and all at 6.30 Å)", "energy_meV_per_magnetic_atom": -88}, {"order": "spins opposed in all of the Co–Co pairs at 3.71 Å, half at 5.25 Å and none at 6.30 Å", "energy_meV_per_magnetic_atom": -85}, {"order": "spins opposed in half of the Co–Co pairs at 3.71 Å, 3/4 at 5.25 Å and none at 6.30 Å", "energy_meV_per_magnetic_atom": -44}, {"order": "spins opposed in half of the Co–Co pairs at 3.71 Å, 1/4 at 5.25 Å and none at 6.30 Å", "energy_meV_per_magnetic_atom": -44}, {"order": "parallel spins", "energy_meV_per_magnetic_atom": 0}]}, "ground_state": {"method": "r²SCAN+U", "program": "our DFT code", "energy_above_hull_meV_per_atom": 87}, "repeats": [{"of": "relaxation and ground state", "report": ["VASP relaxed MgCoF₅ again in r²SCAN+U, from our DFT code's structure and magnetic order, with VASP's own PAW files. Our DFT code's values are in brackets.", "It has space group Immm, with a = 3.693 Å (3.701 Å), b = 6.293 Å (6.299 Å), c = 7.511 Å (7.527 Å), and no atom shifted by more than 0.003 Å within the cell.", "Formation energy: −2.819 eV per atom (−2.781).", "Volume: 12.47 Å³ per atom (12.53).", "Gap: 2.78 eV (2.76).", "Largest site moment: 3.17 μB (3.13).", "VASP's U acts within its atomic spheres, on other orbitals than our DFT code's, so the codes differ more than they would without a U. VASP's fitted energies for Co and F were matched to our DFT code's results, so the formation energies agree partly by construction.", "The repeat ended in the magnetic order that it was started in.", "VASP can't search for the lowest filling of the d orbitals, so it was started from the one that our DFT code found, and kept that. Started from free atoms instead, it finds the same filling."], "run_times": {"this_calculation": ["The learned potential PET-OMat, finite-difference Hessian to precondition DFT's relaxation (14 atoms): 11 s on 4 vCPUs (AMD EPYC).", "VASP, r²SCAN+U relaxation (14 atoms, 243 k-points, spin-polarised, 3 steps): 11 min on 32 vCPUs (AMD EPYC).", "VASP, r²SCAN+U single point (14 atoms, 243 k-points, spin-polarised): 11 min on 16 vCPUs (Intel Xeon).", "VASP, r²SCAN+U single point with band energies (14 atoms, 243 k-points, bands at 121 k-points, spin-polarised): 17 min on 16 vCPUs (AMD EPYC).", "Together these used 13 vCPU-hours."]}}], "notes_on_the_results": {"notes": ["By their coarse meshes of k-points, the list's energies can be several meV off.", "Another structure of this formula, one built by analogy with a form of ZnCoF₅, in space group P-1, lies 52 meV per atom below the crystal.", "Spins are opposed in all of the Co–Co pairs at 3.70 Å and in half at 5.24 Å. The spins form alternating (110) layers, 3.2 Å apart. The pairs that F bridges at over 140° are Co–F–Co at 3.70 Å (180°), all opposed.", "This is the lowest state found from eight collinear starts. The list's distances and energies, per Co, are from rougher runs with fewer k-points, on the structure relaxed from parallel spins. With the two compared states relaxed and with the full k-points, this state lies 88 meV per Co below parallel spins. The list leaves out further states, from −3.6 up.", "The electrons with a U may settle in several states, and this is the lowest that a search found in this cell."]}}